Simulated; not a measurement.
{"formula": "Cr4V2O9", "space_group": "P-3c1", "property": "band gap", "method": {"name": "HSE06, without phonons or spin–orbit coupling", "program": "dft", "known_error": "In our tests on 44 magnetic insulators of 3d metals, HSE06 missed the measured gap, mostly an edge of absorption, by 0.7 eV on average, and was usually too wide."}, "notes": ["Excitations within a partly filled d shell can absorb light far below this gap.", "The remaining notes are on the crystal's structure and ground state.", "r²SCAN+U can choose the wrong magnetic order, or give one to a crystal that really has none."], "structure": {"cell": {"a": 4.987, "c": 13.743}, "sites": [["Cr", "4d", "1/3", "2/3", 0.0134], ["Cr", "4d", "1/3", "2/3", 0.3186], ["V", "4c", 0, 0, 0.1491], ["O", "6f", 0.3064, 0, 0.25], ["O", "12g", 0.0268, 0.3635, 0.9174]], "relaxed_in": "r²SCAN+U (U = 1 eV on Cr and 1 eV on V)", "starting_structure": "a calculated one from the Alexandria database"}, "values": {"band_gap_eV": 2.9, "gap_type": "indirect", "valence_top_at": "M", "conduction_bottom_at": "K", "least_direct_gap_eV": 2.94, "least_direct_gap_at": "K", "sizes_of_the_largest_moments_within_atomic_spheres_μB": {"Cr": 2.44, "V": 1.5}}, "ground_state": {"method": "r²SCAN+U", "program": "dft", "energy_above_hull_meV_per_atom": 8, "band_gap_eV": 1.46, "magnetic_order": "antiferromagnetic"}, "run_times": {"this_property": ["HSE06 single point with band energies (30 atoms, 36 k-points, bands at 4 k-points, spin-polarised): 2.6 min on 16 vCPUs (AMD EPYC)."]}}